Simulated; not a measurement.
{"formula": "C13H22O", "space_group": "P2_1", "property": "band gap", "method": {"name": "HSE06, without phonons or spin–orbit coupling, but for the values that name the coupling", "program": "dft", "known_error": "In our tests on crystals of molecules or rare-gas atoms, HSE06's gap was 2 to 4.6 eV narrower than our G₀W₀'s and 3.8 narrower than one measured band gap, though 0.3 above one edge of absorption."}, "notes": ["HSE06's band edges were sought on its k-mesh, at points where the ground state's bands lie at or near their edges, and where its own levels pointed to a narrower gap. So a place that symmetry doesn't fix is usually taken from those bands, and is only rough.", "Coordinates of k are in the reciprocal axes of the conventional cell."], "structure": {"cell": {"a": 7.165, "b": 6.105, "c": 13.088, "beta": 104.73}, "sites": [["C", "2a", 0.0114, 0, 0.2902], ["C", "2a", 0.0002, 0.0613, 0.859], ["C", "2a", 0.0575, 0.7566, 0.3125], ["C", "2a", 0.0915, 0.115, 0.7662], ["C", "2a", 0.0744, 0.7051, 0.4286], ["C", "2a", 0.1994, 0.6739, 0.1673], ["C", "2a", 0.2461, 0.683, 0.2875], ["C", "2a", 0.2529, 0.8133, 0.501], ["C", "2a", 0.2869, 0.5491, 0.002], ["C", "2a", 0.3535, 0.5635, 0.1221], ["C", "2a", 0.4171, 0.3392, 0.1703], ["C", "2a", 0.4215, 0.8106, 0.3479], ["C", "2a", 0.4371, 0.8041, 0.4652], ["H", "2a", 0.0041, 0.5401, 0.7928], ["H", "2a", -0.0192, 0.8844, 0.8638], ["H", "2a", 0.0547, 0.2585, 0.5479], ["H", "2a", 0.1208, 0.9641, 0.7279], ["H", "2a", 0.0915, 0.1121, 0.9355], ["H", "2a", 0.1203, 0.1092, 0.3379], ["H", "2a", 0.0864, 0.5275, 0.4394], ["H", "2a", 0.1266, 0.5377, 0.6922], ["H", "2a", 0.1573, 0.448, 0.9775], ["H", "2a", 0.1828, 0.8419, 0.136], ["H", "2a", 0.2286, 0.2016, 0.7931], ["H", "2a", 0.2277, 0.9897, 0.5069], ["H", "2a", 0.2974, 0.2222, 0.1535], ["H", "2a", 0.2525, 0.7112, 0.9668], ["H", "2a", 0.2665, 0.5129, 0.3154], ["H", "2a", 0.2838, 0.7491, 0.5815], ["H", "2a", 0.398, 0.476, 0.9689], ["H", "2a", 0.4098, 0.9843, 0.325], ["H", "2a", 0.4736, 0.3474, 0.256], ["H", "2a", 0.4429, 0.2493, 0.6651], ["H", "2a", 0.4804, 0.671, 0.1417], ["H", "2a", 0.5303, 0.2723, 0.1372], ["O", "2a", 0.4058, 0.3033, 0.4705]], "relaxed_in": "r²SCAN+rVV10", "starting_structure": "a measured one from the Crystallography Open Database"}, "values": {"band_gap_eV": 5.34, "gap_type": "direct", "valence_top_at": "near k = (0.43, 0, −0.17)", "conduction_bottom_at": "near k = (0.43, 0, −0.17)", "least_direct_gap_eV": 5.34, "band_gap_with_spin_orbit_eV": 5.34}, "ground_state": {"method": "r²SCAN+rVV10", "program": "dft", "energy_above_hull_meV_per_atom": 78, "band_gap_eV": 4.02, "magnetic_order": "none"}, "notes_on_the_results": {"notes": ["The conduction bands are as low at the zone-boundary point k = (0.5, 0, 0), to within 0.01 eV.", "Spin–orbit coupling doesn't change the gap in r²SCAN on this structure, and so is taken not to change HSE06's.", "The remaining notes are on the crystal's structure and ground state.", "Its volume ends 9% smaller than in the measured structure from which it began. The calculation leaves out thermal and zero-point expansion."]}, "run_times": {"this_property": ["HSE06 single point with band energies (72 atoms, 12 k-points, bands at 8 k-points): 41 s on 16 vCPUs (AMD EPYC).", "r²SCAN single point, 2 runs (72 atoms): 8 s (18 k-points) and 21 s (72 k-points) on 16 vCPUs.", "r²SCAN single point with band energies, 3 runs (72 atoms, 18 k-points): from 13 s (bands at 10 k-points) to 47 s (bands at 70 k-points) on 16 vCPUs, summing to 74 s.", "r²SCAN+SOC single point with band energies (72 atoms, 18 k-points, with a search for the band edges over many further k-points): 2.1 min on 16 vCPUs (Intel Xeon).", "Together these used 71 vCPU-minutes.", "Of these, the runs added for a study of the band edges with spin–orbit coupling (methods run: r²SCAN, r²SCAN+SOC) used 61 vCPU-minutes.", "A calculation may also rest on runs that weren't added for it."]}}